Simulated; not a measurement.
{"formula": "C15H10MnO7", "space_group": "C2/c", "property": "magnetocrystalline anisotropy and orbital moments", "method": {"name": "r²SCAN with spin–orbit coupling, in the projected form, by second variation, without the spins' canting", "program": "dft", "known_error": "On insulators with first-row d³ or high-spin d⁵ ions in our tests, it missed the measured anisotropy by up to 0.35 meV per magnetic atom. On eight of those in the DFT code, second variation missed by up to 0.13 meV, which was half of that crystal's measured value, and gave the wrong sign for one with a tiny anisotropy. r²SCAN has no unique form for spins that can tilt. On 60 random magnets with small cells, in the DFT code but with older PAW data and coarser k-meshes, the spin–orbit part in its multicollinear form, which we trust less, differed from the projected form's by a median of 21%, and had the other sign for 6."}, "notes": ["These values belong to the calculated collinear order, which may well not be the real one, and another order would have others.", "In the calculated order, spins are opposed in all of the Mn–Mn pairs at 4.93 Å and in none at 6.72 Å. The real crystal's pattern can be another.", "The anisotropy is for 0 K, and includes the dipolar energy.", "The remaining notes are on the crystal's structure and ground state.", "Without a U, the gap in r²SCAN+rVV10 of a compound with moments on an open d shell can be several times too narrow.", "r²SCAN+rVV10 can choose the wrong magnetic order, or give one to a crystal that really has none."], "caution": "Some of these results are doubtful; see the notes after them.", "values": {"anisotropy_constant_MJ_per_m3": 0.012, "anisotropy_energy_meV_per_magnetic_atom": 0.024, "easy_axis": "[−0.42 0 1]", "hard_axis": "[0.17 0 1]", "direction_is_clear_of_the_known_error": false}, "structure": {"cell": {"a": 26.829, "b": 7.208, "c": 6.717, "beta": 96.64}, "sites": [["Mn", "4c", 0.25, 0.25, 0], ["H", "8f", 0.0491, 0.0572, 0.7514], ["H", "8f", 0.1054, 0.2835, 0.2119], ["H", "8f", 0.1387, 0.1335, 0.7361], ["H", "8f", 0.2048, 0.1032, 0.5702], ["H", "8f", 0.2351, 0.0913, 0.3893], ["C", "4e", 0, 0.3453, 0.25], ["C", "8f", 0.0272, 0.345, 0.7439], ["C", "8f", 0.0436, 0.47, 0.2364], ["C", "8f", 0.0611, 0.2002, 0.7432], ["C", "8f", 0.093, 0.426, 0.2209], ["C", "8f", 0.1113, 0.2441, 0.7319], ["C", "8f", 0.1273, 0.4279, 0.7169], ["C", "8f", 0.1806, 0.4686, 0.6944], ["O", "4e", 0, 0.1766, 0.25], ["O", "8f", 0.1928, 0.3683, 0.1559], ["O", "8f", 0.2119, 0.0194, 0.4634], ["O", "8f", 0.2122, 0.3336, 0.7139]], "relaxed_in": "r²SCAN+rVV10", "starting_structure": "a measured one from the Crystallography Open Database"}, "ground_state": {"method": "r²SCAN+rVV10", "program": "dft", "energy_above_hull_meV_per_atom": 168, "magnetic_order": "antiferromagnetic"}, "notes_on_the_results": {"notes": ["Spin–orbit coupling is added to the collinear state by second variation. In r²SCAN the spin moments within atomic spheres are Mn ±4.20 μB. Without spin–orbit coupling, and on a rough k-mesh, the gap is about 1.2 eV.", "The easiest direction comes out as [−0.42 0 1]. Spins along b cost 0.0235 meV per magnetic atom more, and along [0.17 0 1], the hardest, 0.0324. The barrier between the first two is K = 0.0117 MJ/m³. K is less than semilocal functionals usually miss by in an insulator, so which direction is easier isn't settled.", "In meV per magnetic atom, the energy along b less that along [−0.42 0 1] is made of +0.0067 from spin–orbit coupling in second variation and +0.0169 from the dipolar fields between the atoms (without a sample's shape). Half the change in each element's spin–orbit energy is Mn +0.0037, H +0.0000, C −0.0003, O +0.0032. That splits what two elements cause together equally between them, and would add up to the first part if second order were exact.", "Orbital moments projected on orthogonalised (Löwdin) atomic orbitals are all under 0.002 μB.", "The dipolar part is summed over the spin density of the run without spin–orbit coupling. It leaves out each atom's field on itself, taking an atom to be all the points that lie nearest to it. With touching spheres as the atoms, it would be +0.0168 meV per magnetic atom, in place of +0.0169.", "In its projected form, r²SCAN sees the spin density only along the direction that is being tested, so a tilt of the spins away from that direction has no exchange field. Symmetry lets the spins cant when they lie along some of these directions. The projected form leaves out the energy of that canting, which can exceed the whole anisotropy, and reverse its sign. Second variation in the multicollinear form, which includes canting but can also give an ion a false anisotropy, above all one of spin ½, would make the whole energy along b less that along [−0.42 0 1] +0.0301 meV per magnetic atom, in place of +0.0235.", "The finest k-mesh has 160 points, with a smearing of 0.05 eV. The directions are compared by their free energies at that smearing. The PAW data and the cutoff, of 594 eV, are the defaults of the DFT code."]}, "run_times": {"this_property": ["r²SCAN single point (66 atoms, 20 k-points, spin-polarised): 60 s on 8 vCPUs (Intel Xeon).", "NumPy and SciPy, dipolar sum over the spin density: 1.8 min on 8 vCPUs (Intel Xeon).", "r²SCAN single point with force-theorem magnetic anisotropy, continued from the converged state, 3 runs (66 atoms, 20 k-points, spin-polarised): from 1.8 min to 9.4 min (160-point k-mesh for the non-self-consistent bands) on 8 vCPUs (Intel Xeon), summing to 19 min.", "Together these used 2.9 vCPU-hours."]}}